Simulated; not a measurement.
{"series": "Core levels after a step on hydroxylated monoclinic HfO₂(001), with 7.6 bridging OH per nm²: Hf(NEtMe)₄ loses one NEtMe after another, the first as it arrives from the gas", "what_changes": "the number of ligands already lost", "about": "These values are gathered from the members' own records, and the series may have further members that aren't given here. A pair of members is compared in the methods that have both. The methods disagree on it if two put it in opposite orders, each by more than any stated margin, and it's otherwise too close to tell if one is within that margin. Signs are counted likewise. A percentage is null where the mean size is within the margin. Agreement between methods doesn't show that they're right.", "quantities": [{"quantity": "Hf 4f7/2 binding energy from the clean face's vacuum level, in eV", "methods_and_checks": ["Plane-wave PAW DFT in VASP 6.6.1, as the difference of total energies with and without a core hole, corrected on a surface for the hole's periodic images. Each functional takes the same structure, which r²SCAN+rVV10 in our DFT code relaxed, mostly from a learned potential's proposal. Each element's binding energies are tied to one measured line, so the functionals' agreement on their size shows little, and it's their changes between members that test them. The runs have a frozen core, and on our test molecules r²SCAN's 2p shifts of Al, Si, P and S were on average 6 to 7% larger than all-electron PySCF's, by up to 0.6 eV, and some metals' were off by as large a share or more. A small shift whose initial- and final-state parts nearly cancel can be off by a larger one. A member with unlike atoms of an element gives the sort that its note names. Unless the quantity names an element, that atom can be of another element from one member to the next, as the one that binds comes first. Outside metals each face has its own zero, its vacuum level, so a change of binding energy between faces includes that of their potentials, and spectra wouldn't show it as it stands. Members can differ in their site and coverage, and their own records have the known errors."], "members": [{"member": "0", "note": "4f7/2 of Hf in C9H24HfN3, bonded to 3 N, and to 3 O of the surface; its sort is unchecked against measurements", "r²SCAN": 20.64, "HSE06": 20.64, "PBEsol": 20.28}, {"member": "1", "note": "4f7/2 of Hf in C6H16HfN2, bonded to 2 N, and to 3 O of the surface; its sort is unchecked against measurements", "r²SCAN": 20.85, "HSE06": 20.85, "PBEsol": 20.52}, {"member": "2", "note": "4f7/2 of Hf in C3H8HfN, bonded to N, and to 4 O of the surface; its sort is unchecked against measurements", "r²SCAN": 20.98, "HSE06": 20.99, "PBEsol": 20.63}], "agreement": {"margin": 0.1, "all methods": {"on_each_member's_sign": {"agree": 3, "disagree": 0}, "on_each_pair's_order": {"agree": 3, "disagree": 0}}, "HSE06 against r²SCAN": {"on_each_member's_sign": {"agree": 3, "disagree": 0}, "on_each_pair's_order": {"agree": 3, "disagree": 0}, "mean_difference": 0.00333, "mean_absolute_difference_as_percent_of_the_mean_size": 0.0, "mean_absolute_difference_in_changes_between_members_as_percent_of_their_mean_size": 2.9}, "PBEsol against r²SCAN": {"on_each_member's_sign": {"agree": 3, "disagree": 0}, "on_each_pair's_order": {"agree": 3, "disagree": 0}, "mean_difference": -0.347, "mean_absolute_difference_as_percent_of_the_mean_size": 1.7, "mean_absolute_difference_in_changes_between_members_as_percent_of_their_mean_size": 8.8}}}, {"quantity": "N 1s binding energy from the clean face's vacuum level, in eV", "methods_and_checks": ["Plane-wave PAW DFT in VASP 6.6.1, as the difference of total energies with and without a core hole, corrected on a surface for the hole's periodic images. Each functional takes the same structure, which r²SCAN+rVV10 in our DFT code relaxed, mostly from a learned potential's proposal. Each element's binding energies are tied to one measured line, so the functionals' agreement on their size shows little, and it's their changes between members that test them. The runs have a frozen core, and on our test molecules r²SCAN's 2p shifts of Al, Si, P and S were on average 6 to 7% larger than all-electron PySCF's, by up to 0.6 eV, and some metals' were off by as large a share or more. A small shift whose initial- and final-state parts nearly cancel can be off by a larger one. A member with unlike atoms of an element gives the sort that its note names. Unless the quantity names an element, that atom can be of another element from one member to the next, as the one that binds comes first. Outside metals each face has its own zero, its vacuum level, so a change of binding energy between faces includes that of their potentials, and spectra wouldn't show it as it stands. Members can differ in their site and coverage, and their own records have the known errors."], "members": [{"member": "0", "note": "1s of N in C9H24HfN3, bonded to 2 C and Hf, and to Hf of the surface; its sort is unchecked against measurements", "r²SCAN": 402.74, "HSE06": 402.86, "PBEsol": 402.88}, {"member": "1", "note": "1s of N in C6H16HfN2, bonded to 2 C and Hf, and to Hf of the surface; its sort is unchecked against measurements", "r²SCAN": 402.83, "HSE06": 402.97, "PBEsol": 402.97}, {"member": "2", "note": "1s of N in C3H8HfN, bonded to 2 C and Hf; its sort is unchecked against measurements", "r²SCAN": 402.73, "HSE06": 402.81, "PBEsol": 402.86}], "agreement": {"margin": 0.1, "all methods": {"on_each_member's_sign": {"agree": 3, "disagree": 0}, "on_each_pair's_order": {"agree": 0, "disagree": 0, "too_close_to_tell": 3}}, "HSE06 against r²SCAN": {"on_each_member's_sign": {"agree": 3, "disagree": 0}, "on_each_pair's_order": {"agree": 0, "disagree": 0, "too_close_to_tell": 3}, "mean_difference": 0.113, "mean_absolute_difference_as_percent_of_the_mean_size": 0.0, "mean_absolute_difference_in_changes_between_members_as_percent_of_their_mean_size": null}, "PBEsol against r²SCAN": {"on_each_member's_sign": {"agree": 3, "disagree": 0}, "on_each_pair's_order": {"agree": 0, "disagree": 0, "too_close_to_tell": 3}, "mean_difference": 0.137, "mean_absolute_difference_as_percent_of_the_mean_size": 0.0, "mean_absolute_difference_in_changes_between_members_as_percent_of_their_mean_size": null}}}, {"quantity": "C 1s binding energy from the clean face's vacuum level, in eV", "methods_and_checks": ["Plane-wave PAW DFT in VASP 6.6.1, as the difference of total energies with and without a core hole, corrected on a surface for the hole's periodic images. Each functional takes the same structure, which r²SCAN+rVV10 in our DFT code relaxed, mostly from a learned potential's proposal. Each element's binding energies are tied to one measured line, so the functionals' agreement on their size shows little, and it's their changes between members that test them. The runs have a frozen core, and on our test molecules r²SCAN's 2p shifts of Al, Si, P and S were on average 6 to 7% larger than all-electron PySCF's, by up to 0.6 eV, and some metals' were off by as large a share or more. A small shift whose initial- and final-state parts nearly cancel can be off by a larger one. A member with unlike atoms of an element gives the sort that its note names. Unless the quantity names an element, that atom can be of another element from one member to the next, as the one that binds comes first. Outside metals each face has its own zero, its vacuum level, so a change of binding energy between faces includes that of their potentials, and spectra wouldn't show it as it stands. Members can differ in their site and coverage, and their own records have the known errors."], "members": [{"member": "0", "note": "1s of C in C9H24HfN3, bonded to 3 H and N; its sort is unchecked against measurements", "r²SCAN": 290.1, "HSE06": 290.16, "PBEsol": 290.03}, {"member": "1", "note": "1s of C in C6H16HfN2, bonded to 3 H and N; its sort is unchecked against measurements", "r²SCAN": 290.43, "HSE06": 290.5, "PBEsol": 290.36}, {"member": "2", "note": "1s of C in C3H8HfN, bonded to 2 H, N and C; its sort is unchecked against measurements", "r²SCAN": 290.8, "HSE06": 290.87, "PBEsol": 290.77}], "agreement": {"margin": 0.1, "all methods": {"on_each_member's_sign": {"agree": 3, "disagree": 0}, "on_each_pair's_order": {"agree": 3, "disagree": 0}}, "HSE06 against r²SCAN": {"on_each_member's_sign": {"agree": 3, "disagree": 0}, "on_each_pair's_order": {"agree": 3, "disagree": 0}, "mean_difference": 0.0667, "mean_absolute_difference_as_percent_of_the_mean_size": 0.0, "mean_absolute_difference_in_changes_between_members_as_percent_of_their_mean_size": 1.4}, "PBEsol against r²SCAN": {"on_each_member's_sign": {"agree": 3, "disagree": 0}, "on_each_pair's_order": {"agree": 3, "disagree": 0}, "mean_difference": -0.0567, "mean_absolute_difference_as_percent_of_the_mean_size": 0.0, "mean_absolute_difference_in_changes_between_members_as_percent_of_their_mean_size": 5.7}}}, {"quantity": "shift from the substrate's own line, of a surface atom that the species has changed, in eV", "methods_and_checks": ["Plane-wave PAW DFT in VASP 6.6.1, as the difference of total energies with and without a core hole, corrected on a surface for the hole's periodic images. Each functional takes the same structure, which r²SCAN+rVV10 in our DFT code relaxed, mostly from a learned potential's proposal. Each element's binding energies are tied to one measured line, so the functionals' agreement on their size shows little, and it's their changes between members that test them. The runs have a frozen core, and on our test molecules r²SCAN's 2p shifts of Al, Si, P and S were on average 6 to 7% larger than all-electron PySCF's, by up to 0.6 eV, and some metals' were off by as large a share or more. A small shift whose initial- and final-state parts nearly cancel can be off by a larger one. A member with unlike atoms of an element gives the sort that its note names. Unless the quantity names an element, that atom can be of another element from one member to the next, as the one that binds comes first. Outside metals each face has its own zero, its vacuum level, so a change of binding energy between faces includes that of their potentials, and spectra wouldn't show it as it stands. Members can differ in their site and coverage, and their own records have the known errors."], "members": [{"member": "0", "note": "1s of surface O bonded to 2 Hf, and to Hf of the species; its sort is unchecked against measurements", "r²SCAN": -0.46, "HSE06": -0.47, "PBEsol": -0.46}, {"member": "1", "note": "4f7/2 of surface Hf bonded to 6 O, and to N of the species; its sort is unchecked against measurements", "r²SCAN": -0.06, "HSE06": -0.04, "PBEsol": -0.07}, {"member": "2", "note": "1s of surface O bonded to 2 Hf, and to Hf of the species; the mean of 2 at -0.24 and 1 at 0.35 in r²SCAN; its sort is unchecked against measurements", "r²SCAN": -0.04, "HSE06": -0.01, "PBEsol": -0.03}], "agreement": {"margin": 0.1, "all methods": {"on_each_member's_sign": {"agree": 1, "disagree": 0, "too_close_to_tell": 2}, "on_each_pair's_order": {"agree": 2, "disagree": 0, "too_close_to_tell": 1}}, "HSE06 against r²SCAN": {"on_each_member's_sign": {"agree": 1, "disagree": 0, "too_close_to_tell": 2}, "on_each_pair's_order": {"agree": 2, "disagree": 0, "too_close_to_tell": 1}, "mean_difference": 0.0133, "mean_absolute_difference_as_percent_of_the_mean_size": 10.7, "mean_absolute_difference_in_changes_between_members_as_percent_of_their_mean_size": 9.5}, "PBEsol against r²SCAN": {"on_each_member's_sign": {"agree": 1, "disagree": 0, "too_close_to_tell": 2}, "on_each_pair's_order": {"agree": 2, "disagree": 0, "too_close_to_tell": 1}, "mean_difference": 0.0, "mean_absolute_difference_as_percent_of_the_mean_size": 3.6, "mean_absolute_difference_in_changes_between_members_as_percent_of_their_mean_size": 4.8}}}]}